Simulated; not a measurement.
{"step": "H in the O vacancy → the vacancy + H on a nearby anion, in a cell of charge +1", "site": "a vacancy of O", "place": "2.6 Å into the amorphous Al₂O₃ from interface 2, monolayer MoS₂ over amorphous Al₂O₃", "stack": "amorphous Al₂O₃ on monolayer MoS₂", "model": "The clean cell has 210 atoms and is 12.7 × 11.0 Å in the plane. It repeats 6 Å of monolayer MoS₂ and 13 Å of amorphous Al₂O₃, with no vacuum. The periodic stack alternates unstrained monolayer MoS₂ with amorphous Al₂O₃, whose outermost O atoms are 11 Å apart, across van der Waals gaps. The oxide's faces have 2.9 hydroxyl groups per nm². The oxide was melted and quenched alone, between flat walls, on the learned potential NEP89, and then annealed on the learned potential PET-MAD, while a restraint kept the film from polarising along the normal. This one was chosen from 8 that r²SCAN+rVV10 relaxed, by their energies, gaps, built-in fields and odd coordinations. r²SCAN+rVV10 aged it by keeping whichever of 168 local disturbances lowered it, and relaxed its atoms and its period. It is one model of many possible local structures. The disorder of so small a cell leaves a built-in field of about 0.4 V/nm in the film, in HSE06, which shifts its levels with depth.", "method": "Plane-wave PAW DFT in our DFT code, with waves that fade out about a cutoff of 510 eV and end at 561, the one k-point (¼, ¼, ¼) and 0.01 eV of Gaussian smearing. A model of springs sketched routes for this step, with its possible partners and the sides from which they meet. A learned potential followed those, and proposed 4 routes. The meta-GGA r²SCAN took a single point at each one's top, and relaxed the ends of the lowest 2, with all atoms free in a fixed lattice. It ran a climbing-image nudged elastic band of five inner images on 1 of them. The screened hybrid HSE06 then relaxed that route's ends and band again. The values in the double range-separated hybrid HISS are single points on HSE06's structures. In this stack r²SCAN has rVV10 and HSE06 has D3(BJ), and the others have no dispersion. A charge's periodic images are removed by this study's own solution of Komsa and Pasquarello's model for layered dielectrics. A band edge is the bulk's in the same functional, lined up by the potential in its layer. In the model that corrects for periodic images, the sheet has its bulk crystal's permittivities over one layer's spacing, and a further 0.6 Å of vacuum, with smoothed edges, parts it from the insulator on each side. That width was fitted to the far atoms' potentials in 58 charged states of such stacks with glasses, and in five with h-BN. Every functional's start, top and end were solved with a search for lower electronic states. This is one step at one site of one model, and another mechanism can be lower. The energies have no vibrations, tunnelling or temperature.", "known_errors": "Against 10 measured activation energies of H₂'s reaction with dangling bonds and of the H's loss, with zero-point terms, HSE06 was 0.35 eV off on average (16% of their size). That missed our marks, but beat predicting no change between like cases. The others' mean misses were: HISS 0.36 eV (17%), r²SCAN 0.39 eV (18%). At the Si and Ge of a channel, its barriers counted from H₂ in the gas were on average 0.33 eV too low (21%), and its energies to free an H atom 0.48 eV too high (18%). Some of the measured barriers count from H₂ dissolved in the oxide, which could move that first error by 0.1 eV (6%) either way. Those are all in Si, SiGe, SiC or SiO₂, and no other material's, passivant's or step's energy was checked. In 162 cases drawn at random, a wider search from another seed found a top over 0.1 eV lower in r²SCAN for 11, by up to 1.05 eV (65% of its barrier). In 124 cases, VASP's r²SCAN barrier on the same structures differed by 0.01 eV on average (0.9%).", "conventions": "The reaction energy is the end's less the start's. Each is this route's own local minimum, with the reactants or the products side by side, and their lowest form can lie well under it. Atoms keep their numbers in the clean stack, but for added ones and the site's own H, which follow those, and z runs across the layers. Each near atom is given in one periodic image, so a bond may cross the cell's edge. An IAO charge is an atom's charge in our DFT code's intrinsic atomic orbitals. This thin cell's gap is wider than the bulk's, so it can hold a carrier on atoms that it would leave in a thick layer.", "bonds_in_HSE06": {"broken": ["Al58–H211", "Al96–H211"], "formed": ["O197–H211"]}, "barrier_eV": {"HSE06": 2.0, "HISS": 2.27, "r²SCAN": 2.01}, "reverse_barrier_eV": {"HSE06": 0.68, "HISS": 0.76, "r²SCAN": 0.58}, "reaction_energy_eV": {"HSE06": 1.32, "HISS": 1.52, "r²SCAN": 1.43}, "agreement_of_the_functionals": {"spread_of_the_barrier": "0.27 eV, or 14% of HSE06's barrier", "all_give_the_reaction_energy_one_sign": true}, "paths": {"HSE06": {"distance_along_it_angstrom": [0.0, 0.54, 1.2, 1.83, 2.49, 3.18, 3.82], "uncorrected_energy_eV": [0.0, 0.15, 0.81, 1.99, 1.49, 1.32, 1.3], "lengths_angstrom": {"Al58–H211": [1.64, 1.61, 1.63, 1.97, 2.53, 3.14, 3.47], "Al81–H211": [2.27, 2.13, 2.01, 1.94, 2.21, 2.42, 2.48], "Al96–H211": [1.86, 2.2, 2.83, 3.2, 3.61, 4.0, 4.16], "O197–H211": [2.62, 2.46, 1.98, 1.25, 0.98, 0.96, 0.96]}}, "r²SCAN": {"distance_along_it_angstrom": [0.0, 0.55, 1.2, 1.84, 2.48, 3.06, 3.72], "uncorrected_energy_eV": [0.0, 0.17, 0.86, 1.99, 1.59, 1.43, 1.41], "lengths_angstrom": {"Al58–H211": [1.64, 1.61, 1.63, 1.99, 2.55, 3.08, 3.49], "Al81–H211": [2.28, 2.13, 2.0, 1.94, 2.22, 2.41, 2.48], "Al96–H211": [1.85, 2.22, 2.84, 3.21, 3.63, 3.96, 4.17], "O197–H211": [2.62, 2.45, 1.96, 1.24, 0.98, 0.97, 0.97]}}}, "hydrogen's_vibrations_in_r²SCAN": {"moving_atoms_with_all_others_held": ["H211"], "harmonic_modes_per_cm": {"start": [928, 993, 1768], "top": ["1150i", 982, 1389], "end": [309, 980, 3598]}, "zero_point_energy_to_add_eV": {"barrier": {"H": -0.082, "D": -0.058}, "reverse_barrier": {"H": -0.156, "D": -0.11}, "reaction_energy": {"H": 0.074, "D": 0.053}}}, "rates": {"about": "Estimates as (kT/h) exp(−barrier/kT), with any zero-point term above, and with no entropy or tunnelling. They are for atoms that already lie as at that end, so the supply of a reactant isn't in them. A barrier under 0.15 eV has none, nor has a path with no top between its ends, or an end that is held or that lies over a dip. The isotope ratio is from the harmonic partition functions of the modes above. An error of 0.1 eV is a factor of 18 at 125 °C, and of 6 at 400 °C.", "forward at 125 °C": {"log10_per_second": {"HSE06": -11.4, "HISS": -14.8, "r²SCAN": -11.5}, "spread_in_decades": 3.4, "rate_over_that_with_D_for_every_moving_H": 2.1}, "forward at 400 °C": {"log10_per_second": {"HSE06": -1.2, "HISS": -3.2, "r²SCAN": -1.3}, "spread_in_decades": 2.0, "rate_over_that_with_D_for_every_moving_H": 1.7}, "reverse at 125 °C": {"log10_per_second": {"HSE06": 6.3, "HISS": 5.3, "r²SCAN": 7.6}, "spread_in_decades": 2.3, "rate_over_that_with_D_for_every_moving_H": 4.6}, "reverse at 400 °C": {"log10_per_second": {"HSE06": 9.2, "HISS": 8.6, "r²SCAN": 10.0}, "spread_in_decades": 1.4, "rate_over_that_with_D_for_every_moving_H": 2.6}}, "electrons_in_HSE06": {"gap of monolayer MoS₂, eV": 2.12, "start": {"iao_charges": {"H211": -0.24, "Al58": 1.27, "Al96": 1.31, "Al81": 1.34, "O197": -0.94}}, "top": {"iao_charges": {"H211": 0.2, "Al58": 0.86, "Al96": 1.26, "Al81": 1.3, "O197": -0.86}, "localised orbitals over the valence edge of monolayer MoS₂": [{"eV": 0.22, "spin": "both", "filling": 1.0, "largest_shares": {"H211": 0.26, "Al58": 0.21, "O197": 0.15, "Al96": 0.07}}]}, "end": {"iao_charges": {"H211": 0.42, "Al58": 0.86, "Al96": 1.15, "Al81": 1.2, "O197": -0.78}, "localised orbitals over the valence edge of monolayer MoS₂": [{"eV": 0.47, "spin": "both", "filling": 1.0, "largest_shares": {"Al58": 0.34, "Al96": 0.15, "Al81": 0.11, "O165": 0.07}}]}}, "ends_in_HSE06": {"start": [{"atom": "H211", "bonds_angstrom": {"Al58": 1.635, "Al96": 1.862}, "bond_angles_degrees": [125.9]}, {"atom": "Al58", "bonds_angstrom": {"H211": 1.635, "O171": 1.762, "O113": 1.786, "O187": 1.788}, "bond_angles_degrees": [89.5, 96.2, 96.5, 115.1, 118.9, 135.3]}, {"atom": "Al96", "bonds_angstrom": {"O186": 1.738, "O161": 1.789, "H211": 1.862, "O201": 1.878, "O162": 1.895}}, {"atom": "Al81", "bonds_angstrom": {"O197": 1.721, "O170": 1.791, "O165": 1.813, "O201": 1.838}, "bond_angles_degrees": [88.6, 96.4, 98.2, 118.3, 119.9, 127.0]}, {"atom": "O197", "bonds_angstrom": {"Al53": 1.715, "Al81": 1.721}, "bond_angles_degrees": [120.6]}], "end": [{"atom": "H211", "bonds_angstrom": {"O197": 0.963}}, {"atom": "Al58", "bonds_angstrom": {"O187": 1.826, "O171": 1.835, "O113": 1.855, "Al81": 2.794}, "bond_angles_degrees": [84.8, 93.4, 96.8, 106.1, 107.6, 150.0]}, {"atom": "Al96", "bonds_angstrom": {"O186": 1.759, "O161": 1.828, "O201": 1.895, "O162": 1.914}, "bond_angles_degrees": [80.8, 93.7, 95.0, 102.9, 107.4, 162.1]}, {"atom": "Al81", "bonds_angstrom": {"O165": 1.791, "O201": 1.81, "O170": 1.837, "O197": 1.912, "Al58": 2.794}}, {"atom": "O197", "bonds_angstrom": {"H211": 0.963, "Al53": 1.802, "Al81": 1.912}, "bond_angles_degrees": [114.8, 120.8, 122.5]}]}, "near_atoms_in_HSE06_angstrom": {"start": {"H211": [0.17, -1.43, -0.49], "O197": [0.54, 1.1, 0.06], "Al81": [1.57, 0.27, -1.04], "Al58": [-1.18, -1.04, -1.32], "Al53": [-0.14, 2.62, -0.35], "O171": [-2.03, 0.45, -1.71], "O165": [0.9, -0.2, -2.65], "O201": [2.55, -1.25, -0.71], "Al96": [1.42, -2.73, -0.97], "O187": [-2.21, -2.34, -0.66], "O188": [-2.03, 2.72, -0.2], "O194": [0.37, 2.8, -2.02], "O113": [-1.31, -1.54, -3.03], "O170": [2.87, 1.16, -1.89], "O186": [1.19, -2.79, -2.69], "O162": [0.11, -4.05, -0.59], "Al104": [0.4, -1.62, -3.85], "S37": [1.15, 1.8, 3.73], "Al56": [2.46, 0.24, -3.48], "O123": [0.28, 4.33, 0.17], "Al84": [-1.56, -3.95, -1.07], "Al86": [4.21, -1.1, -1.44], "O176": [3.95, -0.71, -3.18], "Al100": [4.56, 1.7, -1.84]}, "top, those over 0.1 Å from the start": {"H211": [0.0, 0.0, 0.0], "Al81": [1.56, 0.23, -1.13], "Al58": [-1.14, -1.03, -1.23], "O165": [0.94, -0.16, -2.76]}, "end, those over 0.1 Å from the start": {"H211": [0.61, 0.93, 1.07], "O197": [0.7, 1.31, 0.19], "Al81": [1.48, 0.14, -1.11], "Al58": [-1.03, -1.07, -1.24], "Al53": [-0.19, 2.79, -0.32], "O165": [0.92, -0.13, -2.78], "Al96": [1.34, -2.63, -0.95], "O123": [0.28, 4.43, 0.22]}}, "run_times": ["r²SCAN relaxation in our DFT code (210 atoms): 71 s on 16 vCPUs (AMD EPYC).", "r²SCAN single point with a search for lower states in our DFT code, 4 runs (210 atoms): 210 to 486 s each on 16 vCPUs (AMD EPYC, Intel Xeon).", "sketches of the reaction's routes from a model of springs: 4 s on 2 vCPUs (AMD EPYC).", "searches for saddles and their ends with a learned potential, and not DFT (210 atoms): 33 s on one shared H100.", "r²SCAN single point in our DFT code, 4 runs (210 atoms): 30 to 34 s each on 16 vCPUs (AMD EPYC).", "r²SCAN relaxation of a reaction's end in our DFT code, 4 runs (210 atoms): 156 to 473 s each on 16 vCPUs (AMD EPYC, AMD EPYC 9755, Intel Xeon).", "r²SCAN elastic band in our DFT code (210 atoms): 846 s on 16 vCPUs (Intel Xeon 6975P-C).", "HSE06 relaxation in our DFT code (210 atoms): 489 s on 16 vCPUs (AMD EPYC).", "HSE06 single point with a search for lower states in our DFT code (210 atoms): 40 s on one H200.", "HSE06 relaxation of a reaction's end in our DFT code, 2 runs (210 atoms): 656 to 769 s each on 16 vCPUs (Intel Xeon).", "HSE06 elastic band in our DFT code (210 atoms): 2,195 s on 16 vCPUs (AMD EPYC).", "HSE06 single point with a search for lower states in our DFT code, 3 runs (210 atoms): 33 to 35 s each on one H100.", "HISS single point with a search for lower states in our DFT code, 3 runs (210 atoms): 56 to 57 s each on one H100.", "HISS single point with a search for lower states in our DFT code (210 atoms): 93 s on one H200.", "r²SCAN displacements of hydrogen in our DFT code, 3 runs (210 atoms): 93 to 116 s each on 16 vCPUs (AMD EPYC)."]}